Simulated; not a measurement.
{"molecule": "Mo(C2Me2)(CO)5", "what": "The cross section and rate for the ionisation of (2-butyne)pentacarbonylmolybdenum by electrons, with its polarisability, in the gas", "formula": "C9H6MoO5", "ligands": {"C2Me2": "2-butyne", "CO": "carbonyl"}, "about": "Each species is calculated as one molecule in vacuum, in its lowest form found. Molecules are chosen to fill series, and some have never been made.", "series": ["The ions of Mo(CO)5L (L neutral), in the gas"], "method": {"structure": "The lowest form found of the neutral, a singlet, from starts that the learned potential OrbMol-v2 proposed. It was relaxed in ωB97X-D3(BJ), in PySCF.", "cross_section": "The binary-encounter-Bethe (BEB) model of Kim and Rudd (Phys. Rev. A 50, 3954), a formula with no fitted constant, on the binding and kinetic energies of Hartree–Fock orbitals from PySCF 2.15.1. Those are in def2-TZVP. The level with the largest share (99%) of the orbital that ωB97X-D3(BJ)'s ion lacks is moved to ωB97M-V's vertical ionisation energy, as is any that lies above that, and the others keep Hartree–Fock's energies, which are often too deep. The rates depend strongly on those levels, so they're rougher than the peak. It's the total over all the ions that a collision gives, but leaves out excitation followed by autoionisation. Orbitals of like energies are listed together. Atoms beyond Ne have that basis uncontracted, and SBKJC core potentials, after Huo and Kim (Chem. Phys. Lett. 319, 576). Ionisation from those cores is left out.", "on_G₀W₀'s_levels": "The same sum, on ωB97X-D3(BJ)'s orbitals in that basis, with their binding energies from PySCF's G₀W₀ (density-fitted, by analytic continuation), and with no level moved. Each estimates a band of the photoelectron spectrum, without spin–orbit coupling, though beyond about 20 eV a real band often breaks up into satellites. Levels that DFT puts deeper than 40 eV only keep DFT's energies, and are marked so. A level's make-up is Löwdin's, in the free atoms' orbitals.", "dipole_and_polarisability": "ωB97M-V without its VV10 term, in PySCF, with all electrons in x2c-TZVPPall and diffuse functions. The polarisability is the electronic part alone, from the dipole in small static fields."}, "checks_against_measurements": ["On 1 measured peak cross section of a transition metal's compound, BEB on Hartree–Fock's levels is off by 0.30 Å² (2.0%), but that is too few to judge. BEB on G₀W₀'s levels is off by 9.7%.", "The rates, and the cross sections away from the peak, aren't checked.", "On 23 measured first photoelectron bands of transition metals' compounds (mostly closed shells), G₀W₀ is off by a mean of 0.25 eV (2.6%) and at most 0.7 eV, which passes the limit of 5% that was set beforehand. Their deeper levels aren't checked.", "On 16 measured polarisabilities (of hydrides, halides, three metallocenes and OsO4), ωB97M-V is off by a mean of 0.31 Å³ (3.6%), which passes the limit of 6% that was set beforehand, as do its trends. It had no case like this one, so this counts as unchecked."], "vertical_ionisation_energy_eV": {"ωB97M-V": 7.33, "PBE0-D3(BJ)": 7.56, "r²SCAN-D4": 7.62, "B2GP-PLYP-D3(BJ)": 7.7}, "Hartree–Fock_orbitals_[binding_eV,kinetic_eV,electrons]": [[8.0, 45.3, 2, "moved to the ionisation energy"], [8.5, 43.6, 4], [11.5, 32.3, 4], [15.6, 49.3, 4], [16.2, 30.6, 2], [16.3, 36.0, 2], [16.4, 46.5, 4], [16.7, 50.9, 2], [16.9, 37.1, 4], [16.9, 41.6, 2], [17.2, 52.0, 6], [17.5, 48.2, 10], [17.7, 44.6, 2], [18.7, 37.2, 2], [18.8, 47.8, 2], [21.2, 68.7, 2], [21.7, 70.1, 6], [22.3, 60.7, 2], [25.9, 41.1, 2], [28.0, 36.3, 2], [30.1, 42.6, 2], [40.8, 77.4, 10], [49.7, 49.0, 6], [80.8, 32.6, 2], [308.2, 436.1, 18], [561.8, 794.4, 10]], "BEB_cross_section_Å²": {"8 eV": 0.144, "10 eV": 1.08, "12 eV": 2.21, "15 eV": 4.05, "20 eV": 8.22, "30 eV": 16.6, "50 eV": 24.3, "70 eV": 26.7, "100 eV": 26.8, "200 eV": 22.3, "500 eV": 13.6, "1000 eV": 8.39}, "its_peak": {"eV": 85, "Å²": 27.0}, "BEB_rate_coefficient_for_Maxwellian_electrons_m³_per_s": {"kT = 2 eV": {"value": 1.2e-15, "with_the_methods'_highest_and_lowest_ionisation_energies": [1.1e-15, 1.2e-15]}, "kT = 3 eV": {"value": 6.8e-15, "with_the_methods'_highest_and_lowest_ionisation_energies": [6.3e-15, 6.8e-15]}, "kT = 5 eV": {"value": 3.5e-14, "with_the_methods'_highest_and_lowest_ionisation_energies": [3.4e-14, 3.5e-14]}, "kT = 10 eV": {"value": 1.7e-13, "with_the_methods'_highest_and_lowest_ionisation_energies": [1.7e-13, 1.7e-13]}}, "on_G₀W₀'s_levels": {"G₀W₀_levels_[binding_eV,kinetic_eV,electrons,make-up]": [[7.4, 48.0, 2, "57% Mo 4d, 21% C 2p"], [7.9, 46.4, 4, "63% Mo 4d, 20% O 2p"], [10.8, 34.0, 4, "76% C 2p"], [13.4, 51.6, 4, "40% C 2s, 30% C 2p"], [14.1, 50.8, 2, "27% O 2p, 27% C 2p"], [14.9, 32.4, 2, "55% C 2p, 29% H 1s"], [15.0, 37.7, 4, "52% C 2p"], [15.0, 51.5, 6, "52% O 2p, 30% C 2p"], [15.3, 38.5, 4, "64% C 2p"], [15.4, 54.1, 4, "66% O 2p, 29% C 2p"], [15.7, 49.0, 10, "54% O 2p, 34% C 2p"], [15.9, 42.8, 2, "45% O 2p, 42% C 2p"], [16.1, 47.8, 2, "36% O 2p, 34% C 2p"], [16.8, 38.0, 2, "58% C 2p"], [18.0, 68.6, 2, "51% O 2p, 20% C 2s"], [18.5, 70.1, 6, "55% O 2p, 21% O 2s"], [18.9, 57.8, 2, "32% O 2p, 28% C 2s"], [22.5, 42.6, 2, "40% C 2p, 38% C 2s"], [24.3, 37.3, 2, "52% C 2s, 25% H 1s"], [25.6, 42.9, 2, "76% C 2s"], [33.7, 78.2, 2, "58% O 2s"], [34.4, 78.7, 8, "57% O 2s"], [44.4, 49.3, 6, "96% Mo 4p", "DFT's"], [71.3, 33.0, 2, "93% Mo 4s", "DFT's"], [281.8, 435.4, 18, "99% C 1s", "DFT's"], [525.1, 793.7, 10, "100% O 1s", "DFT's"]], "BEB_cross_section_Å²": {"8 eV": 0.173, "10 eV": 1.34, "12 eV": 2.68, "15 eV": 4.82, "20 eV": 11.1, "30 eV": 20.8, "50 eV": 29.3, "70 eV": 31.6, "100 eV": 31.4, "200 eV": 25.8, "500 eV": 15.6, "1000 eV": 9.55}, "its_peak": {"eV": 81, "Å²": 31.8}, "BEB_rate_coefficient_for_Maxwellian_electrons_m³_per_s": {"kT = 2 eV": 1.5e-15, "kT = 3 eV": 8.6e-15, "kT = 5 eV": 4.5e-14, "kT = 10 eV": 2.2e-13}, "agreement": "Its first level, at 7.36 eV, is within 1% of ωB97M-V's vertical ionisation energy. Its peak is 18% above that on Hartree–Fock's levels, and its rate at kT = 3 eV is 27% above theirs."}, "in_ωB97M-V": {"dipole_moment_D": 4.3, "mean_polarisability_Å³": 25.5}, "atoms_in_ωB97X-D3(BJ)_Å": "Mo 0.000 0.000 0.000; C -0.232 2.985 -1.753; C -0.414 2.388 -0.417; C -0.652 2.238 0.783; C -1.030 2.489 2.186; H -0.919 2.536 -2.486; H 0.795 2.837 -2.118; H -0.433 4.067 -1.705; H -1.320 3.544 2.308; H -1.878 1.857 2.488; H -0.192 2.276 2.866; C -1.002 -0.162 -1.783; O -1.549 -0.295 -2.778; C -1.730 -0.508 0.981; O -2.685 -0.819 1.527; C 1.745 0.445 -0.984; O 2.723 0.664 -1.534; C 0.444 -1.933 -0.150; O 0.701 -3.050 -0.236; C 1.038 0.029 1.769; O 1.631 0.005 2.746", "run_times": ["ωB97X-D3(BJ) relaxations of a neutral species, with its vibrations, and its single points in four functionals and with spin–orbit coupling, and its ions at that structure, its Hartree–Fock orbitals and its dipole in small fields, in PySCF (21 atoms): 2,157 s on 16 vCPUs (AMD EPYC).", "ωB97X-D3(BJ) single points of a neutral and its cation, with the neutral's Hartree–Fock orbitals and G0W0 levels, in PySCF (21 atoms): 491 s on 16 vCPUs (AMD EPYC)."]}